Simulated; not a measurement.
{"fragment": "BN", "formula": "BN", "face": "PtSi(011)", "about": "Part of a survey of atoms and small clusters of C, B, Si and P, some with N or O, which a precursor or co-reactant might leave in the thermal atomic layer deposition of PtSi on itself. The slab was cut from the crystal at rev-vdW-DF2's lattice (a = 5.657, b = 3.626, c = 5.967 Å), and is 8.2 Å thick, with its lowest 50% of atoms held and Si outermost. In rev-vdW-DF2 it had the lowest surface energy of 37 endings of 9 low-index faces that aren't polar, each in its smallest cell, at chemical potentials midway between those of the film's equilibria with its two neighbouring solids. In rev-vdW-DF2's tests of this slab with Cl, CO and an adatom, a finer k-mesh than the energies' moved an energy of adsorption by up to 0.02 eV (1.4%), and more held layers by 0.11 eV (9.7%), where the percentages are of those energies' mean size.", "method": "Plane-wave PAW DFT. rev-vdW-DF2 made the structures and vibrations, from starts that learned potentials proposed, and r²SCAN+rVV10, optB88-vdW and RPBE are single points on those structures. optB88-vdW is close kin to rev-vdW-DF2, so their agreement shows little, and RPBE has no dispersion, so it binds large fragments too weakly. A star marks what is adsorbed. Each fragment is alone in its cell on a clean face, where a film that grows is crowded and rough. Energies are electronic, with no zero-point energy unless they say so. The slab is Pt48Si48, with its lowest 48 atoms held, in a cell of 1.58 nm² by 22.5 Å, with a dipole correction. Its k-mesh is 2×2 shifted for structures and 2×2 shifted for energies, which are extrapolated from a Gaussian smearing of 0.2 eV. Each energy had a search for lower electronic states. rev-vdW-DF2's also tested for a magnet, and the other methods have spin only where it found one. Free molecules and solids were relaxed in rev-vdW-DF2 too, in cells and meshes of their own, and each method has one cutoff for them and the slab. Atoms count as bonded within 1.22 times the sum of their covalent radii plus 0.1 Å, and hollows of different stacking aren't told apart. Wavenumbers are with the slab held still, so by the reduced mass the stretch of a bond to one of its atoms is too low, by up to about half where that atom is much the lighter.", "search": "The learned potential PET-MAD relaxed 40 starts, which were made by docking it at random sites. It then tried 16 changes to the lowest. Another learned potential relaxed 48 more starts. DFT relaxed 3 of the proposed structures.", "known_errors": ["Against 9 binding energies of H, O and small molecules on Ru, Rh and Ir, derived from measurements, the mean absolute error was 0.33 eV (29% of the mean size) in rev-vdW-DF2, 0.49 (43%) in r²SCAN+rVV10, 0.33 (29%) in optB88-vdW and 0.29 (25%) in RPBE. In rev-vdW-DF2, all of them were too strong. RPBE's error is mostly that of NH₃ and two alkanes, which it binds too weakly or not at all. In rev-vdW-DF2, 7 differences between them of over 0.2 eV (0.61 on average) were 25% off, and 100% had the right sign. So rev-vdW-DF2 missed our pass mark (0.2 eV and 25%, with differences under 50% off and 85% right in sign). Trends between faces are barely tested. No measured case had a halogen, a precursor or a large ligand, or was on Mo or a compound.", "No measured case had B, Si, P, a bare cluster or a C–C scission, and the error in an energy of formation grows with each atom.", "A random 75 early fragments were searched again, about three times as hard and from another seed. In rev-vdW-DF2 that found a state over 0.1 eV lower (3% of a mean formation energy) in 6 of them, by at most 0.8 eV. The larger ones among them had had about 50 to 65 starts on PET-MAD, where later ones have 112."], "formation_energy_eV": {"reaction": "BH3(g) + NH3(g) → BN* + 3 H2(g)", "rev-vdW-DF2": -0.43, "r²SCAN+rVV10": -0.33, "optB88-vdW": -0.44, "RPBE": 0.06, "range": "0.50 eV, 159% of their mean size (0.11 eV without RPBE)", "signs": "differ, but only by RPBE's"}, "in_rev-vdW-DF2": {"bonded": "B to 1 Pt and 1 Si; N to 1 Si", "bonds_to_the_slab_Å": {"B1–Pt(s)": [2.06], "B1–Si(s)": [2.45], "N2–Si(s)": [1.72]}, "own_bonds_Å": {"B1–N2": 1.33}, "bader_charge_e": -0.8, "bader_charges_e": {"B1": 1.25, "N2": -2.06}, "work_function_eV": {"clean": 5.07, "with_it": 5.21}, "d_band_centre_of_the_bonded_atoms_when_clean_eV": -3.52, "largest_move_of_a_slab_atom_Å": 0.39, "poses_and_their_eV_above_it_on_the_structures_mesh": [["B to 1 Pt and 1 Si; N to 1 Si", 0.0], ["B to 2 Si; N to 1 Si", 0.32]], "structure_Å": "B1 0.00 0.00 0.71; N2 -1.21 0.08 1.25; Pt(s) 1.57 -0.35 -0.58; Si(s) -2.30 0.43 -0.03"}, "run_times": ["a search for a fragment's poses with the learned potential PET-MAD (98 atoms): 148 s on 16 vCPUs (AMD EPYC).", "relaxations with a learned potential, and not DFT (98 atoms): 5 s on one shared H100.", "rev-vdW-DF2 relaxation of a slab, 4 runs (96 to 98 atoms): 43 to 236 s each on 16 vCPUs (AMD EPYC, Intel Xeon).", "rev-vdW-DF2 single point on a slab, with a search for lower electronic states, 3 runs (96 to 98 atoms): 43 to 395 s each on 16 vCPUs (AMD EPYC).", "r²SCAN+rVV10 single point on a slab, with a search for lower electronic states, 2 runs (96 to 98 atoms): 152 to 204 s each on 16 vCPUs (AMD EPYC).", "optB88-vdW single point on a slab, with a search for lower electronic states, 2 runs (96 to 98 atoms): 54 s each on 16 vCPUs (AMD EPYC).", "RPBE single point on a slab, with a search for lower electronic states, 2 runs (96 to 98 atoms): 36 s each on 16 vCPUs (AMD EPYC).", "rev-vdW-DF2 force constants of an adsorbate by finite differences in the DFT code (98 atoms): 398 s on 16 vCPUs (Intel Xeon)."]}